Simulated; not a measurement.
{"formula": "ScPd2Sn0.5Al0.5", "space_group": "Fm-3m", "property": "random alloy", "of": {"alloy": "ScPd2Sn1-xAlx", "x": 0.5}, "method": {"name": "r²SCAN on a special quasirandom cell of 64 atoms, at 0 K and without the entropy of mixing", "program": "The DFT code, and icet 4.0 for the arrangement", "known_error": "We have no test on such alloys, and in our tests on eight alloys of two metals, the mixing energy missed the measured or fitted one by 17 meV per atom on average, and by 48 in Cu–Au."}, "notes": ["Neither end member was found to have moments, and the cell was calculated without spin.", "The distances are means over each shared site's 8 nearest atoms.", "The formation energy is relative to hcp Sc (ferromagnetic in r²SCAN, unlike the real metal; the moments lower that metal by about 40 meV per Sc atom), fcc Pd (ferromagnetic in r²SCAN, unlike the real metal; the moments lower that metal by about 10 meV per Pd atom), fcc Al and grey Sn.", "r²SCAN puts grey tin, the reference for Sn, about 0.1 eV per atom too far below white tin, the metal (against the real difference in Mehl et al., arXiv:2010.07168). So a metal's formation energy can be about 0.1 eV too high for each Sn atom, as our fit to measured intermetallics also finds, with a wide scatter. That changes its energy above the hull only where elemental Sn is a competing phase."], "values": {"mixing_energy_meV_per_atom": -2.5, "interaction_parameter_eV_per_shared_site": -0.041, "formation_energy_eV_per_atom": -0.929, "density_g_per_cm3": 8.2, "volume_Å3_per_atom": 16.73, "volume_above_vegards_law_percent": 0.2, "mean_nearest_neighbour_distances_Å": {"Pd–Sn": 2.86, "Pd–Al": 2.73}}, "structure": {"cell": {"a": 6.445}, "sites": [["Sc", "4a", 0, 0, 0], ["Pd", "8c", 0.25, 0.25, 0.25], [{"Sn": 0.5, "Al": 0.5}, "4b", 0.5, 0.5, 0.5]], "relaxed_in": "r²SCAN", "starting_structure": "one between the relaxed ScPd2Sn and ScPd2Al, both begun in the structure of ScPd2Sn, which is a measured one from the Crystallography Open Database"}, "ground_state": {"method": "r²SCAN", "program": "dft", "energy_above_hull_meV_per_atom": 0}, "notes_on_the_results": {"notes": ["By a learned potential, ScPd2Sn would distort in this structure and gain 7 meV per atom. Its energy and volume leave that out, while the alloy's cell was free to distort, so the mixing energy may be too low, and the departure from Vegard's law may be the distortion's.", "The mixing energy takes the end members on the cell's own k-points, and would be −2.3 meV per atom with them on their usual meshes. In our tests on small cells of metals, the k-points left errors of up to 4 meV per atom in the mixing energy.", "The structure is the supercell's average, in ScPd2Sn's symmetry, and the atoms lie up to 0.20 Å from its sites. A learned potential took the relaxation's first steps, and DFT finished it."]}, "run_times": {"this_property": ["r²SCAN single point, 6 runs: from 4 s (4 atoms, 5×5×5 k-mesh, spin-polarised) to 11 s (4 atoms, 8×8×8 k-mesh, spin-polarised, light settings) on 4 vCPUs, summing to 36 s.", "r²SCAN single point (8 atoms, 256 k-points, spin-polarised, light settings): 6 s on 16 vCPUs (Intel Xeon).", "r²SCAN relaxation, 2 runs (4 atoms): 6 s (8×8×8 k-mesh, 5 steps) and 9 s (15×15×15 k-mesh, 4 steps) on 4 vCPUs.", "r²SCAN single point with band energies (4 atoms, 9×9×9 k-mesh, bands at 108 k-points): 5 s on 4 vCPUs (AMD EPYC).", "r²SCAN single point with density of states (4 atoms, 2,000 k-points): 4 s on 4 vCPUs (AMD EPYC 9R45).", "r²SCAN+SOC single point with density of states (4 atoms, 2,000 k-points): 8 s on 16 vCPUs (AMD EPYC).", "The learned potential PET-MAD, first guess at the structure, which DFT may not use (4 atoms): 13 s on 4 vCPUs (AMD EPYC).", "r²SCAN single point, 7 runs: from 5 s (4 atoms, 8×8×8 k-mesh, light settings) to 11 s (8 atoms, 256 k-points, spin-polarised, light settings) on 4 vCPUs (AMD EPYC), summing to 52 s.", "r²SCAN single point, 3 runs: from 15 s (4 atoms, 1,536 k-points) to 3.1 min (64 atoms, 96 k-points) on 16 vCPUs (AMD EPYC), summing to 3.6 min.", "r²SCAN relaxation, 2 runs (4 atoms, 4 steps): 8 s (9×9×9 k-mesh) and 14 s (15×15×15 k-mesh) on 4 vCPUs (AMD EPYC).", "r²SCAN relaxation (64 atoms, 48 k-points, 5 steps): 5.8 min on 16 vCPUs (AMD EPYC).", "r²SCAN single point with band energies (4 atoms, 9×9×9 k-mesh, bands at 132 k-points): 8 s on 4 vCPUs (AMD EPYC).", "The learned potential PET-MAD, relaxations of the shaken end members, with the choice of their supercell (64 atoms): 1.8 min on 4 vCPUs (AMD EPYC).", "icet and the learned potential PET-MAD, search for a special quasirandom structure, and its relaxation to start DFT from (64 atoms): 39 s on 4 vCPUs (Intel Xeon).", "Together these used 2.9 vCPU-hours.", "Of these, the runs added for a random alloy's supercell (methods run: r²SCAN, a learned potential) used 2.9 vCPU-hours.", "A calculation may also rest on runs that weren't added for it.", "Its runs, timed or not, include those on its pure end members."]}}